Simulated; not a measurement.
{"formula": "Ba3PtP", "space_group": "P2_1/c", "property": "Bader charges", "method": {"name": "r²SCAN+rVV10, with Bader's analysis of the density", "program": "our DFT code", "known_error": "In our tests on over 100 crystals, our DFT code's and VASP's mean charges of an element differed by 0.01 e in the median, and by about 0.3 e at most, in perchlorates, where our DFT code's match a calculation with all the electrons."}, "notes": ["Sites are numbered by element in the order of the structure's list, and are given only where an element's atoms differ by 0.05 e or more.", "A Bader charge is not an oxidation state: in a salt it's usually smaller, and in an alloy it also counts how the atoms share the space.", "Our own script averages the atoms' charges, and gives any maximum of the density on a bond between two like atoms of a non-metal or metalloid to those atoms.", "Electrons between the atoms, as in an electride, count as an atom's unless the density has a maximum there.", "The values leave out spin–orbit coupling."], "caution": "The crystal's structure or ground state is in some doubt; see the notes after the results.", "values": {"mean_charges_e": {"Ba": 1.15, "Pt": -1.58, "P": -1.88}, "charges_of_unlike_sites_e": {"Ba1": 1.1, "Ba2": 1.15, "Ba3": 1.21}, "mean_basin_volumes_Å3": {"Ba": 30.7, "Pt": 39.3, "P": 40.0}}, "structure": {"cell": {"a": 9.388, "b": 8.358, "c": 8.858, "beta": 99.11}, "sites": [["Ba", "4e", 0.0696, 0.0074, 0.2119], ["Ba", "4e", 0.2905, 0.1279, 0.5938], ["Ba", "4e", 0.3707, 0.7017, 0.4849], ["Pt", "4e", 0.0553, 0.679, 0.0155], ["P", "4e", 0.4188, 0.0569, 0.2697]], "relaxed_in": "r²SCAN+rVV10", "starting_structure": "a calculated one from the Alexandria database"}, "ground_state": {"method": "r²SCAN+rVV10", "program": "our DFT code", "energy_above_hull_meV_per_atom": 38, "magnetic_order": "ferromagnetic", "kind_of_order_is_decided_in_this_method": false}, "notes_on_the_results": {"notes": ["The remaining notes are on the crystal's structure and ground state.", "The magnetic order is undecided, since a rougher run with opposed spins, which are slight within the atomic spheres, ended near or below parallel spins and wasn't followed up. DFT often gives a metal weak moments that the real one lacks, so this one's may not be real."]}, "run_times": {"this_property": ["Our DFT code, r²SCAN+rVV10 single point with Bader charges (20 atoms, 126 k-points, spin-polarised): 2.1 min on 16 vCPUs (AMD EPYC)."]}}